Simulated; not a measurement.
{"formula": "Al2O3", "crystal": "Al2O3", "space_group": "R-3c", "property": "how much a point defect lowers the lattice thermal conductivity", "of": {"defect": "P on Al's site", "site": "12c (0, 0, 0.1482)", "charge": 0, "unpaired_electrons": 0, "guest's_distance_from_that_site_in_r²SCAN_Å": 0.27, "masses_amu": {"P": 31.0, "Al": 27.0}, "1e20_per_cm3_as_percent_of_the_atoms": 0.085}, "series": ["Defects on Al's site in Al2O3, at a charge of 0, as scatterers of heat", "P on Al's site in Al2O3, at each charge, as a scatterer of heat", "P on Al's site in different crystals, at a charge of 0, as a scatterer of heat"], "method": {"programs": "VASP 6.6.1 for the forces, phono3py 4.13 for three-phonon scattering and the Boltzmann equation, FourPhonon 1.3 for four-phonon scattering, and our own scripts for the sum over the three lowest branches, isotope scattering (by Tamura's formula), relaxations, force constants and T-matrix", "steps": ["The defect's spin and starting structure were taken from a separate search of ours in VASP, among several structures. By that search's energies in r²SCAN, set against HSE06's band edges, this is its stable charge for Fermi levels from 4.74 to 6.05 eV above the valence-band top, in a gap of 8.11 eV.", "It was relaxed in r²SCAN in supercells of 80 and 160 sites, and from r²SCAN's structure in HSE06 and in PBEsol in 80, each at that method's own lattice constants. Its distances and stretching constants are given for the large supercell in r²SCAN, and for the small one in the other two.", "In each of those, force constants were calculated for the guest and its first neighbours, and for any far-moved or spin-bearing atoms and their neighbours, by moves of ±0.02 Å, with symmetry used for equivalent atoms. In r²SCAN's small supercell that was done for the nearest 11 atoms, out to about the second neighbours, and every method takes the outer ones' part from there. HSE06 and PBEsol take the change from the small supercell to the large one from r²SCAN. Further out, to about 8 Å, the change in the force constants comes from the defect's strain and the pure crystal's third-order constants.", "Each phonon's rate of scattering is the T-matrix's, which holds to all orders for one defect in an endless crystal (after Mingo and others, 2010). It's averaged over the defect's orientations, multiplied by the concentration, and added to the phonon's other rates. A rate that is given for a frequency is a weighted mean over the phonons within about 12% of it, each scaled to it as the fourth power (or within about 20% and as the square, for the pure crystal's). So near a sharp resonance it can be far from the rate at that very frequency. Mass and bonds interfere, so their separate parts don't add up to the whole. A resonance here is a frequency at which one scattering channel's phase shift rises through an odd multiple of π/2, where that channel scatters as strongly as it can. It may be sharp or very broad, and is counted only if the shift goes on by at least 0.1π before it falls back. The shifts are found with the crystal's spectrum smoothed over about 0.2% of its highest frequency, so a resonance that needs a sharper feature of that spectrum, such as a flat band's edge, isn't counted. In 200 tests on coarser grids of frequencies and wavevectors, 96% gave the same result within 3%. In the others the lowest resonance moved by up to 60%, or was found on only one grid.", "The pure crystal was relaxed in each method, at 0 K and with no thermal expansion. HSE06's was relaxed in r²SCAN with the hybrid's change in the forces and stress added, as found in a supercell of 80 atoms.", "Its harmonic force constants come from moving each atom by ±0.02 Å, in r²SCAN in a supercell of 160 atoms. HSE06's and PBEsol's are those, plus the method's own difference from r²SCAN in 80 atoms. Each supercell has one k-point, away from Γ, and a cutoff of 420 eV. The dipoles' long-range part has VASP's Born charges in PBEsol, and the electronic permittivity in r²SCAN from our DFT code. It's multiplied by 1.01 in HSE06 and 0.92 in PBEsol, as fitted to their distant force constants.", "Its third- and fourth-order constants were fitted to the forces in small, randomly shaken supercells, in r²SCAN and in PBEsol. HSE06 has no fit of its own. It takes r²SCAN's, with the third order multiplied by 0.99, the ratio of the two methods' cubic forces in one shaken supercell.", "The conductivity is the lattice's alone, with three-phonon, four-phonon and natural isotope scattering, and is a mean over directions unless one is named. Relaxation times were summed over a mesh of 2,535 wavevectors, except in the three lowest branches, which our own script summed over 6,000 distinct ones that crowd towards Γ. There the three- and four-phonon rates are interpolated, with the three-phonon ones near Γ calculated on meshes two and four times as fine. For longer waves than were calculated, both are taken to fall as the square of the frequency. What the full solution of the Boltzmann equation adds to the relaxation times' result was taken from a mesh of 441 wavevectors, and the tunnelling between branches was added."], "known_error": "This method missed our pass mark against measurements at 300 K. For 11 impurities that give few free carriers, r²SCAN's added thermal resistivity is typically off by a factor of 1.6, either way, where the mark was 1.5. The worst three are off by 2.5 to 3, and the conductivity itself typically by 22%. Of 21 pairs of their samples that differ clearly, 15 are in the right order. A twelfth impurity gave no result. No oxide is in that check. The change in the force constants is cut off beyond the nearest atoms, in every method alike. Against r²SCAN's own forces for a frozen sound wave, on ten dopants, that put the bonds' part of the scattering off by about 10% in the middle of the acoustic band, and by a typical factor of 1.5 (2.7 at worst) at the lowest frequencies tested, either way. Against published calculations of 12 defects, r²SCAN's added resistivity is within 40% for nine. For three shallow dopants it's about two to four times smaller than theirs, which we haven't explained."}, "results": {"r²SCAN": {"mean_conductivity_at_300_K_W_per_m_K": {"pure": 38.8, "1e17 per cm³": 38.8, "1e18 per cm³": 38.7, "1e19 per cm³": 37.7, "1e20 per cm³": 31.2, "1e21 per cm³": 17.8}, "defects_per_cm3_that_lower_it_by": {"a tenth": 4e+19, "half": 7.5e+20}, "with_1e20_defects_per_cm3": {"fall_at_300_K_percent": 20, "added_thermal_resistivity_at_300_K_m_K_per_kW": 6.3, "conductivity_at_300_K_with_part_of_the_scattering_W_per_m_K": {"the change of mass alone": 38.7, "the change of the bonds alone": 31.3}, "other_conductivities_W_per_m_K": {"across c, at 300 K": {"pure": 38.9, "with_defects": 31.9}, "along c, at 300 K": {"pure": 38.7, "with_defects": 29.8}, "at 200 K": {"pure": 76.0, "with_defects": 53.7}, "at 400 K": {"pure": 26.5, "with_defects": 22.7}, "at 600 K": {"pure": 16.7, "with_defects": 15.2}, "with boundaries that limit free paths to 20 nm, at 300 K": {"pure": 13.3, "with_defects": 11.1}, "with boundaries that limit free paths to 100 nm, at 300 K": {"pure": 22.5, "with_defects": 17.6}, "with boundaries that limit free paths to 1000 nm, at 300 K": {"pure": 32.2, "with_defects": 25.1}}, "below_which_half_of_the_heat_is_carried_by_relaxation_times_at_300_K": {"frequency_THz": {"pure": 5.1}, "free_path_nm": {"pure": 53}}, "mean_scattering_rates_of_phonons_at_300_K_per_ns": {"2 THz": {"by_the_defects": 0.56, "by_their_mass_alone": 0.0016, "by_their_bonds_alone": 0.55, "in_the_pure_crystal": 33}, "3 THz": {"by_the_defects": 3.3, "by_their_mass_alone": 0.0088, "by_their_bonds_alone": 3.2, "in_the_pure_crystal": 75}, "4 THz": {"by_the_defects": 14, "by_their_mass_alone": 0.032, "by_their_bonds_alone": 13, "in_the_pure_crystal": 130}, "6 THz": {"by_the_defects": 170, "by_their_mass_alone": 0.28, "by_their_bonds_alone": 160, "in_the_pure_crystal": 260}, "8 THz": {"by_the_defects": 160, "by_their_mass_alone": 1.7, "by_their_bonds_alone": 160, "in_the_pure_crystal": 360}, "12 THz": {"by_the_defects": 150, "by_their_mass_alone": 2.3, "by_their_bonds_alone": 140, "in_the_pure_crystal": 350}}}, "lowest_resonance": {"frequency_THz": 6.3}, "the_guest's_neighbours": [{"to": "3 O", "distance_Å": 1.72, "stretching_constant_eV_per_Å2": 7.2}, {"to": "3 O", "distance_Å": 2.4, "stretching_constant_eV_per_Å2": 1.5}], "Al's_neighbours_in_the_pure_crystal": [{"to": "3 O", "distance_Å": 1.85, "stretching_constant_eV_per_Å2": 6.7}, {"to": "3 O", "distance_Å": 1.97, "stretching_constant_eV_per_Å2": 1.5}], "principal_stiffnesses_against_moving_that_atom_alone_eV_per_Å2": {"P": [23.5, 23.5, 24.9], "Al in the pure crystal": [20.3, 23.0, 23.0]}}, "HSE06": {"mean_conductivity_at_300_K_W_per_m_K": {"pure": 36.7, "1e17 per cm³": 36.7, "1e18 per cm³": 36.6, "1e19 per cm³": 35.6, "1e20 per cm³": 29.8, "1e21 per cm³": 17.3}, "defects_per_cm3_that_lower_it_by": {"a tenth": 4.3e+19, "half": 8.1e+20}, "with_1e20_defects_per_cm3": {"fall_at_300_K_percent": 19, "added_thermal_resistivity_at_300_K_m_K_per_kW": 6.3, "conductivity_at_300_K_with_part_of_the_scattering_W_per_m_K": {"the change of mass alone": 36.6, "the change of the bonds alone": 29.9}, "other_conductivities_W_per_m_K": {"across c, at 300 K": {"pure": 36.7, "with_defects": 30.4}, "along c, at 300 K": {"pure": 36.6, "with_defects": 28.5}, "at 200 K": {"pure": 71.3, "with_defects": 51.2}, "at 400 K": {"pure": 25.2, "with_defects": 21.7}, "at 600 K": {"pure": 15.9, "with_defects": 14.6}, "with boundaries that limit free paths to 20 nm, at 300 K": {"pure": 12.9, "with_defects": 10.8}, "with boundaries that limit free paths to 100 nm, at 300 K": {"pure": 21.5, "with_defects": 17.0}, "with boundaries that limit free paths to 1000 nm, at 300 K": {"pure": 30.5, "with_defects": 24.0}}, "below_which_half_of_the_heat_is_carried_by_relaxation_times_at_300_K": {"frequency_THz": {"pure": 5.1}, "free_path_nm": {"pure": 51}}, "mean_scattering_rates_of_phonons_at_300_K_per_ns": {"2 THz": {"by_the_defects": 0.57, "by_their_mass_alone": 0.0016, "by_their_bonds_alone": 0.56, "in_the_pure_crystal": 35}, "3 THz": {"by_the_defects": 3.4, "by_their_mass_alone": 0.0091, "by_their_bonds_alone": 3.3, "in_the_pure_crystal": 80}, "4 THz": {"by_the_defects": 14, "by_their_mass_alone": 0.033, "by_their_bonds_alone": 14, "in_the_pure_crystal": 140}, "6 THz": {"by_the_defects": 170, "by_their_mass_alone": 0.3, "by_their_bonds_alone": 160, "in_the_pure_crystal": 280}, "8 THz": {"by_the_defects": 160, "by_their_mass_alone": 1.8, "by_their_bonds_alone": 160, "in_the_pure_crystal": 380}, "12 THz": {"by_the_defects": 150, "by_their_mass_alone": 2.4, "by_their_bonds_alone": 150, "in_the_pure_crystal": 380}}}, "lowest_resonance": {"frequency_THz": 6.2}, "the_guest's_neighbours": [{"to": "3 O", "distance_Å": 1.7, "stretching_constant_eV_per_Å2": 9.1}, {"to": "3 O", "distance_Å": 2.4, "stretching_constant_eV_per_Å2": 1.4}], "Al's_neighbours_in_the_pure_crystal": [{"to": "3 O", "distance_Å": 1.85, "stretching_constant_eV_per_Å2": 6.4}, {"to": "3 O", "distance_Å": 1.97, "stretching_constant_eV_per_Å2": 1.4}], "principal_stiffnesses_against_moving_that_atom_alone_eV_per_Å2": {"P": [26.5, 26.5, 27.1], "Al in the pure crystal": [19.9, 22.7, 22.7]}}, "PBEsol": {"mean_conductivity_at_300_K_W_per_m_K": {"pure": 35.9, "1e17 per cm³": 35.9, "1e18 per cm³": 35.8, "1e19 per cm³": 34.8, "1e20 per cm³": 28.5, "1e21 per cm³": 15.9}, "defects_per_cm3_that_lower_it_by": {"a tenth": 3.7e+19, "half": 6.7e+20}, "with_1e20_defects_per_cm3": {"fall_at_300_K_percent": 21, "added_thermal_resistivity_at_300_K_m_K_per_kW": 7.2, "conductivity_at_300_K_with_part_of_the_scattering_W_per_m_K": {"the change of mass alone": 35.8, "the change of the bonds alone": 28.7}, "other_conductivities_W_per_m_K": {"across c, at 300 K": {"pure": 36.1, "with_defects": 29.2}, "along c, at 300 K": {"pure": 35.5, "with_defects": 27.1}, "at 200 K": {"pure": 69.5, "with_defects": 47.8}, "at 400 K": {"pure": 24.7, "with_defects": 21.0}, "at 600 K": {"pure": 15.6, "with_defects": 14.1}, "with boundaries that limit free paths to 20 nm, at 300 K": {"pure": 12.7, "with_defects": 10.7}, "with boundaries that limit free paths to 100 nm, at 300 K": {"pure": 21.2, "with_defects": 16.6}, "with boundaries that limit free paths to 1000 nm, at 300 K": {"pure": 29.9, "with_defects": 23.1}}, "below_which_half_of_the_heat_is_carried_by_relaxation_times_at_300_K": {"frequency_THz": {"pure": 5.0}, "free_path_nm": {"pure": 49}}, "mean_scattering_rates_of_phonons_at_300_K_per_ns": {"2 THz": {"by_the_defects": 0.79, "by_their_mass_alone": 0.0018, "by_their_bonds_alone": 0.77, "in_the_pure_crystal": 36}, "3 THz": {"by_the_defects": 5.3, "by_their_mass_alone": 0.01, "by_their_bonds_alone": 5.1, "in_the_pure_crystal": 81}, "4 THz": {"by_the_defects": 29, "by_their_mass_alone": 0.037, "by_their_bonds_alone": 27, "in_the_pure_crystal": 140}, "6 THz": {"by_the_defects": 180, "by_their_mass_alone": 0.35, "by_their_bonds_alone": 180, "in_the_pure_crystal": 280}, "8 THz": {"by_the_defects": 140, "by_their_mass_alone": 2.0, "by_their_bonds_alone": 140, "in_the_pure_crystal": 360}, "12 THz": {"by_the_defects": 130, "by_their_mass_alone": 2.6, "by_their_bonds_alone": 130, "in_the_pure_crystal": 380}}}, "lowest_resonance": {"frequency_THz": 5.2}, "the_guest's_neighbours": [{"to": "3 O", "distance_Å": 1.79, "stretching_constant_eV_per_Å2": 3.6}, {"to": "3 O", "distance_Å": 2.31, "stretching_constant_eV_per_Å2": 0.9}], "Al's_neighbours_in_the_pure_crystal": [{"to": "3 O", "distance_Å": 1.86, "stretching_constant_eV_per_Å2": 6.4}, {"to": "3 O", "distance_Å": 1.97, "stretching_constant_eV_per_Å2": 1.6}], "principal_stiffnesses_against_moving_that_atom_alone_eV_per_Å2": {"P": [18.6, 18.6, 20.3], "Al in the pure crystal": [19.0, 21.7, 21.7]}}}, "agreement": "At 300 K, 1e20 of these defects per cm³ lower the mean conductivity by 20% in r²SCAN, 19% in HSE06 and 21% in PBEsol. So the methods agree closely on the added resistivity, whose largest value is 1.14 times the smallest. Beside that of the Al that it replaces, the guest's mean stiffness is 9% higher in r²SCAN, 23% higher in HSE06 and 8% lower in PBEsol, so they disagree on that change's sign. In every method the change of the bonds alone scatters more than that of mass. The lowest resonance is at 6.3 THz in r²SCAN, 6.2 THz in HSE06 and 5.2 THz in PBEsol.", "structure": {"host": {"cell_in_Å": {"r²SCAN": {"a": 4.754, "c": 12.98}, "HSE06": {"a": 4.751, "c": 12.973}, "PBEsol": {"a": 4.773, "c": 13.008}}, "sites_in_r²SCAN": [["Al", "12c", 0.0, 0.0, 0.1482], ["O", "18e", 0.3063, 0.0, 0.25]], "starting_structure": "a measured one from the Crystallography Open Database"}, "the_guest's_place_in_r²SCAN_as_fractions_of_the_cell": [0.0, 0.0, 0.127], "nearby_atoms_in_r²SCAN_in_Å_from_the_guest_with_x_along_a_and_y_in_the_plane_of_a_and_b": [["P", 0.0, 0.0, 0.0], ["O", 0.86, 1.32, -0.7], ["O", -1.57, 0.09, -0.7], ["O", 0.71, -1.4, -0.7], ["O", 1.61, 0.06, 1.78], ["O", -0.86, 1.37, 1.78], ["O", -0.76, -1.43, 1.78], ["Al", 0.0, 0.0, 2.8], ["Al", -2.36, 1.41, 0.82], ["Al", -0.04, -2.75, 0.82], ["Al", 2.4, 1.34, 0.82], ["O", -1.64, 2.62, -0.56], ["O", 3.08, 0.11, -0.56], ["O", -1.45, -2.73, -0.56], ["Al", -2.39, -1.42, -1.47], ["Al", -0.03, 2.78, -1.47], ["Al", 2.43, -1.36, -1.47]]}, "notes": {"on all the methods": ["These values are for this defect alone, spread at random, with no clusters or precipitates. The higher concentrations may be far more than the crystal can dissolve.", "Spin–orbit coupling is left out.", "In r²SCAN, the added resistivity at 1e20 per cm³ changes by 0.33% without the finest mesh of wavevectors, by relaxation times, and by 3.9% if the second neighbours' own force constants come from the strain alone.", "One of the pure crystal's shear moduli can be found from its long waves in two ways, which elasticity requires to agree. As speeds of sound, they differ by 7% in r²SCAN, probably from errors in the supercell's most distant force constants. ", "The pure crystal's own force constants and scattering rates were calculated once beforehand, in 304 core-hours, which the runs below leave out."]}, "run_times": ["r²SCAN relaxation in VASP, 2 runs (80 to 160 atoms): 358 to 1,053 s each on 16 vCPUs (AMD EPYC).", "r²SCAN force constants in VASP, 3 runs (80 to 160 atoms): 1,821 to 2,409 s each on 16 vCPUs (AMD EPYC).", "the change in the force constants, and the supercell's stability, 4 runs: 2 to 3 s each on 4 vCPUs (AMD EPYC).", "the T-matrix, and the Boltzmann equation in phono3py, 3 runs: 154 to 195 s each on 16 vCPUs (AMD EPYC, Intel Xeon).", "the scattering's phase shifts, for any resonances, 3 runs: 64 to 77 s each on 16 vCPUs (Intel Xeon).", "HSE06 relaxation in VASP (80 atoms): 795 s on 16 vCPUs (AMD EPYC).", "HSE06 force constants in VASP (80 atoms): 2,080 s on 16 vCPUs (Intel Xeon).", "PBEsol relaxation in VASP (80 atoms): 184 s on 16 vCPUs (AMD EPYC).", "PBEsol force constants in VASP (80 atoms): 501 s on 16 vCPUs (AMD EPYC)."]}